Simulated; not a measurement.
{"fragment": "AlH(CH3)2", "formula": "AlC2H7", "face": "RuAl(100)", "about": "Part of a network of reactions for the thermal atomic layer deposition of RuAl on itself. The slab was cut from the crystal at rev-vdW-DF2's lattice (a = 2.993 Å), and is 8.8 Å thick, with its lowest 57% of atoms held and Al outermost. In rev-vdW-DF2 it had the lowest surface energy of 8 endings of 5 low-index faces that aren't polar, each in its smallest cell, at chemical potentials midway between those of the film's equilibria with its two neighbouring solids. In rev-vdW-DF2's tests of this slab with Cl, CO and an adatom, a finer k-mesh than the energies' moved an energy of adsorption by up to 0.02 eV (0.9%), a wider cell (where the site was the same) by 0.02 eV (0.9%), and more held layers by 0.02 eV (1.2%), where the percentages are of those energies' mean size.", "method": "Plane-wave PAW DFT. rev-vdW-DF2 made the structures and vibrations, from starts that learned potentials proposed, and r²SCAN+rVV10, optB88-vdW and RPBE are single points on those structures. optB88-vdW is close kin to rev-vdW-DF2, so their agreement shows little, and RPBE has no dispersion, so it binds large fragments too weakly. A star marks what is adsorbed. Each fragment is alone in its cell on a clean face, where a film that grows is crowded and rough. Energies are electronic, with no zero-point energy unless they say so. The slab is Al48Ru36, with its lowest 48 atoms held, in a cell of 1.07 nm² by 25 Å, with a dipole correction. Its k-mesh is 2×2 shifted for structures and 3×3 for energies, which are extrapolated from a Gaussian smearing of 0.2 eV. Each energy had a search for lower electronic states. rev-vdW-DF2's also tested for a magnet, and the other methods have spin only where it found one. Free molecules and solids were relaxed in rev-vdW-DF2 too, in cells and meshes of their own, and each method has one cutoff for them and the slab. Atoms count as bonded within 1.22 times the sum of their covalent radii plus 0.1 Å, and hollows of different stacking aren't told apart. Wavenumbers are with the slab held still, so by the reduced mass the stretch of a bond to one of its atoms is too low, by up to about half where that atom is much the lighter.", "search": "The learned potential PET-MAD relaxed 112 starts, which were made by bringing the free molecule down onto the face, and as that could put its centre on the slab, 48 more that were docked. It then tried 64 changes to the lowest. Another learned potential relaxed 144 more starts. DFT relaxed 4 of the proposed structures.", "known_errors": ["Against 9 binding energies of H, O and small molecules on Ru, Rh and Ir, derived from measurements, the mean absolute error was 0.33 eV (29% of the mean size) in rev-vdW-DF2, 0.49 (43%) in r²SCAN+rVV10, 0.33 (29%) in optB88-vdW and 0.29 (25%) in RPBE. In rev-vdW-DF2, all of them were too strong. RPBE's error is mostly that of NH₃ and two alkanes, which it binds too weakly or not at all. In rev-vdW-DF2, 7 differences between them of over 0.2 eV (0.61 on average) were 25% off, and 100% had the right sign. So rev-vdW-DF2 missed our pass mark (0.2 eV and 25%, with differences under 50% off and 85% right in sign). Trends between faces are barely tested. No measured case had a halogen, a precursor or a large ligand, or was on Mo or a compound.", "In all 26 whole reactions that were checked against tabulated enthalpies (of metal halides, carbonyls and RuO₄), all four methods put the way from the gaseous precursor to the film too far uphill, by a mean 1.6 to 1.9 eV a molecule (47% to 57% of the mean size). Their spread doesn't show this error, and how it's shared among the steps is unknown.", "A random 75 early fragments were searched again, about three times as hard and from another seed. In rev-vdW-DF2 that found a state over 0.1 eV lower (3% of a mean formation energy) in 6 of them, by at most 0.8 eV. The larger ones among them had had about 50 to 65 starts on PET-MAD, where later ones have 112."], "adsorption_energy_eV": {"reaction": "AlH(CH3)2(g) → AlH(CH3)2*", "rev-vdW-DF2": -1.99, "r²SCAN+rVV10": -2.23, "optB88-vdW": -1.97, "RPBE": -1.28, "range": "0.95 eV, 51% of their mean size (0.26 eV without RPBE)", "signs": "agree"}, "formation_energy_eV": {"reaction": "Al(solid) + 2 CH4(g) → AlH(CH3)2* + 0.5 H2(g)", "rev-vdW-DF2": -0.2, "r²SCAN+rVV10": -0.28, "optB88-vdW": -0.36, "RPBE": 0.54, "range": "0.90 eV, 261% of their mean size (0.16 eV without RPBE)", "signs": "differ, but only by RPBE's"}, "desorption": {"about": "Whole, by detailed balance with an ideal gas, assuming that every collision sticks with no barrier, on 15 sites a nm². It may react sooner. The adsorbate's atoms vibrate harmonically on a rigid slab, with imaginary modes and those under 50 cm⁻¹ raised to that, which understates the entropy of what is loosely bound.", "°C": [200, 300, 400], "rev-vdW-DF2_zero_point_change_on_adsorbing_eV": 0.07, "free_energy_of_adsorption_at_10_Pa_eV": {"rev-vdW-DF2": [-0.55, -0.26, 0.03], "r²SCAN+rVV10": [-0.79, -0.5, -0.22], "optB88-vdW": [-0.53, -0.24, 0.05], "RPBE": [0.16, 0.45, 0.74]}, "log10_rate_constant_per_s": {"rev-vdW-DF2": [-1.8, 1.7, 4.2], "r²SCAN+rVV10": [-4.4, -0.4, 2.3], "optB88-vdW": [-1.6, 1.9, 4.3], "RPBE": [5.8, 8.0, 9.5], "range": [10.2, 8.4, 7.2], "range_without_RPBE": [2.8, 2.3, 2.0]}}, "in_rev-vdW-DF2": {"bonded": "Al to 4 Al and 1 Ru; C to 1 Al; H to 1 Al", "bonds_to_the_slab_Å": {"Al1–Al(s)": [2.59, 2.61, 2.93, 2.98], "Al1–Ru(s)": [2.64], "C2–Al(s)": [2.32], "H10–Al(s)": [1.75]}, "own_bonds_Å": {"Al1–C2": 2.1, "Al1–C6": 1.99, "Al1–H10": 1.76}, "bader_charge_e": -0.36, "bader_charges_e": {"Al1": 2.09, "C2": -0.86, "C6": -0.7}, "work_function_eV": {"clean": 3.36, "with_it": 3.5}, "d_band_centre_of_the_bonded_atoms_when_clean_eV": -1.24, "largest_move_of_a_slab_atom_Å": 0.33, "wavenumbers_cm-1": "70 97 124 129 181 186 190 240 269 462 537 597 605 634 659 688 1179 1206 1259 1312 1377 1390 1393 1399 2898 2909 2946 2973 2988 2992", "poses_and_their_eV_above_it_on_the_structures_mesh": [["Al to 4 Al and 1 Ru; C to 1 Al; H to 1 Al", 0.0], ["Al to 4 Al and 1 Ru; C to 1 Al (×2)", 0.51]], "structure_Å": "Al1 0.00 0.00 1.70; C2 -1.85 -0.61 2.47; H3 -1.95 0.22 3.19; H4 -2.90 -0.81 2.17; H5 -1.54 -1.52 3.02; C6 1.31 -0.50 3.11; H7 2.32 -0.07 2.94; H8 1.44 -1.59 3.18; H9 0.97 -0.14 4.09; H10 -0.22 1.74 1.87; Ru(s) 0.18 -0.17 -0.93; Al(s) -2.01 -0.63 0.16; Al(s) 0.63 -2.37 0.00; Al(s) -0.25 2.05 0.14; Al(s) 2.37 0.25 0.00"}, "run_times": ["a search for a fragment's poses with the learned potential PET-MAD (94 atoms): 849 s on 16 vCPUs (AMD EPYC).", "relaxations with a learned potential, and not DFT (94 atoms): 15 s on one shared H100.", "rev-vdW-DF2 relaxation of a slab, 5 runs (84 to 94 atoms): 28 to 170 s each on 16 vCPUs (AMD EPYC).", "rev-vdW-DF2 single point on a slab, with a search for lower electronic states, 3 runs (84 to 94 atoms): 19 to 350 s each on 16 vCPUs (AMD EPYC).", "r²SCAN+rVV10 single point on a slab, with a search for lower electronic states, 2 runs (84 to 94 atoms): 89 to 148 s each on 16 vCPUs (AMD EPYC).", "optB88-vdW single point on a slab, with a search for lower electronic states, 2 runs (84 to 94 atoms): 42 to 62 s each on 16 vCPUs (AMD EPYC).", "RPBE single point on a slab, with a search for lower electronic states, 2 runs (84 to 94 atoms): 21 to 45 s each on 16 vCPUs (AMD EPYC).", "rev-vdW-DF2 force constants of an adsorbate by finite differences in the DFT code, 2 runs (94 atoms): 434 to 435 s each on 16 vCPUs (AMD EPYC)."]}